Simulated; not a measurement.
{"formula": "C7H8O2S2", "space_group": "P2_1/c", "property": "refractive index and optical absorption", "method": {"name": "r²SCAN+rVV10 by independent particles, moved to HSE06's gap, without excitons, local fields, phonons or spin–orbit coupling", "program": "dft", "known_error": "In our tests on three crystals of molecules or rare-gas atoms the refractive index was 6 to 9% too high, partly because their relaxed cells are denser than the measured ones."}, "notes": ["Local fields, which are strong in a molecule or a molecular ion, would lower the index most along its bonds, and can halve the birefringence, though they hardly changed a carbonate's.", "The onsets rest on HSE06's gap, which is too narrow in such crystals, and leave out excitons, which lower a real edge and so take back much of that error, or reverse it. In our two tests, that gap lay 0.3 and 0.4 eV above the measured edge of absorption.", "Coordinates of k are in the reciprocal axes of the conventional cell.", "The remaining notes are on the crystal's structure and ground state.", "In a crystal of molecules, the gap in r²SCAN+rVV10 was typically 35 to 45% narrower than by G₀W₀ in our tests."], "values": {"refractive_index_at_long_wavelengths": 1.85, "electronic_permittivity": 3.43, "refractive_index_at_589_nm": 1.91, "refractive_index_at_589_nm_by_polarisation": {"at 7° from c": 1.82, "nearly perpendicular to the bc plane": 1.91, "along b": 1.99}, "birefringence_at_long_wavelengths": 0.131, "birefringence_at_589_nm": 0.172, "abbe_number": 20, "onset_of_direct_absorption_at_1_per_μm_eV": 3.63, "onset_above_band_gap_eV": 0.1, "onset_of_direct_absorption_at_10_per_μm_eV": 3.77, "direct_absorption_at_589_nm_per_μm": 0, "efficiency_of_an_ideal_solar_cell_0.5_μm_thick_by_direct_absorption_percent": 0.8}, "structure": {"cell": {"a": 6.675, "b": 10.599, "c": 10.913, "beta": 106.32}, "sites": [["C", "4e", 0.0227, 0.2106, 0.0528], ["C", "4e", 0.0652, 0.1769, 0.4892], ["C", "4e", 0.0529, 0.6248, 0.1194], ["C", "4e", 0.1214, 0.6194, 0.4872], ["C", "4e", 0.2397, 0.678, 0.725], ["C", "4e", 0.2504, 0.6794, 0.2022], ["C", "4e", 0.2744, 0.6037, 0.6145], ["H", "4e", 0.0044, 0.5354, 0.1504], ["H", "4e", 0.1249, 0.1997, 0.1492], ["H", "4e", 0.0854, 0.6564, 0.7357], ["H", "4e", 0.1285, 0.5451, 0.4201], ["H", "4e", 0.2046, 0.1261, 0.541], ["H", "4e", 0.3037, 0.5038, 0.6379], ["H", "4e", 0.2971, 0.6313, 0.2936], ["H", "4e", 0.3565, 0.6518, 0.8135], ["O", "4e", 0.3085, 0.1119, 0.7876], ["O", "4e", 0.4423, 0.1417, 0.0206], ["S", "4e", 0.4711, 0.1595, 0.8953], ["S", "4e", 0.4658, 0.647, 0.1295]], "relaxed_in": "r²SCAN+rVV10", "starting_structure": "a measured one from the Crystallography Open Database"}, "ground_state": {"method": "r²SCAN+rVV10", "program": "dft", "energy_above_hull_meV_per_atom": 240, "magnetic_order": "none"}, "notes_on_the_results": {"notes": ["Every transition is moved up by 0.83 eV, which makes the least direct gap 3.63 eV, as in HSE06. The band gap in HSE06 is 3.52 eV, and without phonons nothing is absorbed between the two.", "The transition across r²SCAN+rVV10's least direct gap, at a point near k = (0, 0.17, 0), is weak: its Kane energy 2|p|²/m is 0.50 eV, as a mean over polarisations. The first transition at that point whose mean Kane energy is 1 eV or more lies 2.05 eV higher.", "Some polarisation reaches 1 per μm at 3.63 eV, and at 3.79 eV all of them do, a spread of 0.16 eV. The first polarisation lies along b and the last at 5° from a, 90° apart.", "Up to 11 eV, the mean ε₂, smoothed by 0.1 eV, has 5 peaks, of which the lowest in energy and the most prominent are 2.1 at 4.0 eV, 3.2 at 6.5 eV, 2.9 at 7.8 eV and 3.3 at 10.2 eV.", "The remaining notes are on the crystal's structure and ground state.", "Its volume ends 7% smaller than in the measured structure from which it began. The calculation leaves out thermal and zero-point expansion."]}, "run_times": {"this_property": ["HSE06 single point with band energies (76 atoms, 16 k-points, bands at 5 k-points): 68 s on 32 vCPUs (Intel Xeon).", "r²SCAN+rVV10 single point with independent-particle optics (76 atoms, 24 k-points, 12-point k-mesh for the optics, 301 bands, k·p interpolation between the k-points): 91 s on 16 vCPUs (Intel Xeon).", "r²SCAN+rVV10 single point with independent-particle optics (76 atoms, 24 k-points, 1 k-point for the optics, 106 empty bands): 67 s on 16 vCPUs (Intel Xeon).", "Together these used 78 vCPU-minutes."]}}